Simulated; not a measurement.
{"formula": "SnC2O4", "space_group": "C2/c", "property": "shifts of the vibrations at Γ with pressure", "method": {"name": "harmonic modes at Γ, from force constants by displacements in r²SCAN+rVV10, in cells with 2% less and more volume, with the shape and atoms relaxed", "program": "The DFT code, with our own scripts for the modes and their slopes", "known_error": "In our tests on 14 insulators without moments, half of 62 measured slopes, all under 10 cm⁻¹ per GPa, were met within 0.4, and nine in ten within 1.1."}, "notes": ["A Grüneisen parameter is −d ln ν/d ln V, and a slope is that times the frequency over the bulk modulus, both at zero pressure and 0 K.", "In our tests, two codes' Grüneisen parameters differed by up to 0.15 for lines above 170 cm⁻¹, and mostly by up to 0.4 for those from 90 to 150, and none under 90 was compared. For a line near 90 cm⁻¹ that pressure softens fast, they were −5.9 and −4.4.", "Polar modes are taken at their transverse frequencies.", "The cell's angles change too, so the axes' changes needn't add up to the volume's.", "The values leave out spin–orbit coupling.", "The remaining notes are on the crystal's structure and ground state.", "The gap in r²SCAN+rVV10 is typically 20 to 30% too narrow, by our tests."], "values": {"highest_mode_slope_cm-1_per_GPa": -1.0, "highest_mode_gruneisen_parameter": -0.01, "least_gruneisen_parameter_of_modes_from_50_cm-1": -0.1, "modes": [{"frequency_cm-1": 65, "symmetry": "Bg", "allowed_in": "Raman", "gruneisen_parameter": 0.8, "slope_cm-1_per_GPa": 2.6, "kinetic_energy_and_motion": "Sn 90%"}, {"frequency_cm-1": 88, "symmetry": "Bu", "allowed_in": "infrared", "gruneisen_parameter": 1.2, "slope_cm-1_per_GPa": 5.7, "kinetic_energy_and_motion": "O 53%, Sn 30%, C 17%; shifts C₂O₄ groups"}, {"frequency_cm-1": 108, "symmetry": "Ag", "allowed_in": "Raman", "gruneisen_parameter": 0.4, "slope_cm-1_per_GPa": 2.5, "kinetic_energy_and_motion": "O 51%, Sn 47%"}, {"frequency_cm-1": 112, "symmetry": "Bg", "allowed_in": "Raman", "gruneisen_parameter": 0.4, "slope_cm-1_per_GPa": 2.4, "kinetic_energy_and_motion": "O 81%; turns C₂O₄ groups"}, {"frequency_cm-1": 116, "symmetry": "Bu", "allowed_in": "infrared", "gruneisen_parameter": 0.5, "slope_cm-1_per_GPa": 3.1, "kinetic_energy_and_motion": "O 45%, Sn 35%, C 20%; shifts C₂O₄ groups"}, {"frequency_cm-1": 128, "symmetry": "Au", "allowed_in": "infrared", "gruneisen_parameter": 0.4, "slope_cm-1_per_GPa": 2.8, "kinetic_energy_and_motion": "O 74%, C 26%; shifts C₂O₄ groups"}, {"frequency_cm-1": 139, "symmetry": "Bg", "allowed_in": "Raman", "gruneisen_parameter": 0.5, "slope_cm-1_per_GPa": 3.6, "kinetic_energy_and_motion": "Sn 83%, O 15%"}, {"frequency_cm-1": 149, "symmetry": "Ag", "allowed_in": "Raman", "gruneisen_parameter": 1.0, "slope_cm-1_per_GPa": 7.7, "kinetic_energy_and_motion": "O 56%, Sn 37%; turns C₂O₄ groups"}, {"frequency_cm-1": 154, "symmetry": "Au", "allowed_in": "infrared", "gruneisen_parameter": 0.1, "slope_cm-1_per_GPa": 0.6, "kinetic_energy_and_motion": "O 76%"}, {"frequency_cm-1": 181, "symmetry": "Bg", "allowed_in": "Raman", "gruneisen_parameter": 0.89, "slope_cm-1_per_GPa": 8.4, "kinetic_energy_and_motion": "O 88%; turns C₂O₄ groups"}, {"frequency_cm-1": 207, "symmetry": "Bu", "allowed_in": "infrared", "gruneisen_parameter": 0.0, "slope_cm-1_per_GPa": 0.0, "kinetic_energy_and_motion": "O 75%"}, {"frequency_cm-1": 210, "symmetry": "Au", "allowed_in": "infrared", "gruneisen_parameter": 0.8, "slope_cm-1_per_GPa": 8.8, "kinetic_energy_and_motion": "O 76%"}, {"frequency_cm-1": 220, "symmetry": "Bu", "allowed_in": "infrared", "gruneisen_parameter": 0.39, "slope_cm-1_per_GPa": 4.5, "kinetic_energy_and_motion": "O 85%; bends C₂O₄ groups"}, {"frequency_cm-1": 245, "symmetry": "Bg", "allowed_in": "Raman", "gruneisen_parameter": -0.05, "slope_cm-1_per_GPa": -0.7, "kinetic_energy_and_motion": "O 90%; turns C₂O₄ groups"}, {"frequency_cm-1": 245, "symmetry": "Ag", "allowed_in": "Raman", "gruneisen_parameter": 0.1, "slope_cm-1_per_GPa": 1.3, "kinetic_energy_and_motion": "O 82%, Sn 16%; turns C₂O₄ groups"}, {"frequency_cm-1": 271, "symmetry": "Ag", "allowed_in": "Raman", "gruneisen_parameter": 0.61, "slope_cm-1_per_GPa": 8.7, "kinetic_energy_and_motion": "O 95%; turns C₂O₄ groups"}, {"frequency_cm-1": 280, "symmetry": "Au", "allowed_in": "infrared", "gruneisen_parameter": 0.05, "slope_cm-1_per_GPa": 0.7, "kinetic_energy_and_motion": "O 55%, C 27%, Sn 18%; shifts C₂O₄ groups"}, {"frequency_cm-1": 398, "symmetry": "Bu", "allowed_in": "infrared", "gruneisen_parameter": -0.04, "slope_cm-1_per_GPa": -0.9, "kinetic_energy_and_motion": "O 94%; bends C₂O₄ groups"}, {"frequency_cm-1": 418, "symmetry": "Au", "allowed_in": "infrared", "gruneisen_parameter": -0.05, "slope_cm-1_per_GPa": -1.2, "kinetic_energy_and_motion": "O 92%; bends C₂O₄ groups"}, {"frequency_cm-1": 456, "symmetry": "Bu", "allowed_in": "infrared", "gruneisen_parameter": -0.1, "slope_cm-1_per_GPa": -2.5, "kinetic_energy_and_motion": "C 73%, O 27%; bends C₂O₄ groups"}, {"frequency_cm-1": 474, "symmetry": "Au", "allowed_in": "infrared", "gruneisen_parameter": 0.02, "slope_cm-1_per_GPa": 0.6, "kinetic_energy_and_motion": "C 64%, O 35%; bends C₂O₄ groups"}, {"frequency_cm-1": 509, "symmetry": "Bg", "allowed_in": "Raman", "gruneisen_parameter": 0.06, "slope_cm-1_per_GPa": 1.7, "kinetic_energy_and_motion": "O 90%; bends C₂O₄ groups"}, {"frequency_cm-1": 511, "symmetry": "Ag", "allowed_in": "Raman", "gruneisen_parameter": 0.08, "slope_cm-1_per_GPa": 2.0, "kinetic_energy_and_motion": "O 90%; bends C₂O₄ groups"}, {"frequency_cm-1": 605, "symmetry": "Bg", "allowed_in": "Raman", "gruneisen_parameter": 0.06, "slope_cm-1_per_GPa": 1.9, "kinetic_energy_and_motion": "O 82%, C 18%; bends C₂O₄ groups"}, {"frequency_cm-1": 606, "symmetry": "Ag", "allowed_in": "Raman", "gruneisen_parameter": 0.08, "slope_cm-1_per_GPa": 2.4, "kinetic_energy_and_motion": "O 82%, C 18%; bends C₂O₄ groups"}, {"frequency_cm-1": 785, "symmetry": "Bu", "allowed_in": "infrared", "gruneisen_parameter": -0.01, "slope_cm-1_per_GPa": -0.6, "kinetic_energy_and_motion": "O 75%, C 25%; bends C₂O₄ groups"}, {"frequency_cm-1": 790, "symmetry": "Au", "allowed_in": "infrared", "gruneisen_parameter": 0.0, "slope_cm-1_per_GPa": -0.1, "kinetic_energy_and_motion": "O 75%, C 24%; bends C₂O₄ groups"}, {"frequency_cm-1": 843, "symmetry": "Bg", "allowed_in": "Raman", "gruneisen_parameter": -0.03, "slope_cm-1_per_GPa": -1.3, "kinetic_energy_and_motion": "C 89%; bends C₂O₄ groups"}, {"frequency_cm-1": 843, "symmetry": "Ag", "allowed_in": "Raman", "gruneisen_parameter": -0.04, "slope_cm-1_per_GPa": -1.7, "kinetic_energy_and_motion": "C 89%; bends C₂O₄ groups"}, {"frequency_cm-1": 912, "symmetry": "Ag", "allowed_in": "Raman", "gruneisen_parameter": 0.07, "slope_cm-1_per_GPa": 3.6, "kinetic_energy_and_motion": "O 73%, C 27%; stretches C–C"}, {"frequency_cm-1": 913, "symmetry": "Bg", "allowed_in": "Raman", "gruneisen_parameter": 0.09, "slope_cm-1_per_GPa": 4.2, "kinetic_energy_and_motion": "O 74%, C 26%; stretches C–C"}, {"frequency_cm-1": 1339, "symmetry": "Bu", "allowed_in": "infrared", "gruneisen_parameter": 0.06, "slope_cm-1_per_GPa": 4.3, "kinetic_energy_and_motion": "O 55%, C 45%; stretches C–O symmetrically"}, {"frequency_cm-1": 1344, "symmetry": "Au", "allowed_in": "infrared", "gruneisen_parameter": 0.07, "slope_cm-1_per_GPa": 5.0, "kinetic_energy_and_motion": "O 55%, C 45%; stretches C–O symmetrically"}, {"frequency_cm-1": 1463, "symmetry": "Ag", "allowed_in": "Raman", "gruneisen_parameter": 0.09, "slope_cm-1_per_GPa": 7.0, "kinetic_energy_and_motion": "C 66%, O 34%; stretches C–O symmetrically"}, {"frequency_cm-1": 1464, "symmetry": "Bg", "allowed_in": "Raman", "gruneisen_parameter": 0.08, "slope_cm-1_per_GPa": 6.5, "kinetic_energy_and_motion": "C 66%, O 34%; stretches C–O symmetrically"}, {"frequency_cm-1": 1612, "symmetry": "Bu", "allowed_in": "infrared", "gruneisen_parameter": 0.02, "slope_cm-1_per_GPa": 2.0, "kinetic_energy_and_motion": "C 70%, O 30%; stretches C–O antisymmetrically"}, {"frequency_cm-1": 1634, "symmetry": "Bg", "allowed_in": "Raman", "gruneisen_parameter": 0.01, "slope_cm-1_per_GPa": 0.9, "kinetic_energy_and_motion": "C 76%, O 24%; stretches C–O antisymmetrically"}, {"frequency_cm-1": 1635, "symmetry": "Ag", "allowed_in": "Raman", "gruneisen_parameter": 0.04, "slope_cm-1_per_GPa": 3.5, "kinetic_energy_and_motion": "C 75%, O 25%; stretches C–O antisymmetrically"}, {"frequency_cm-1": 1653, "symmetry": "Au", "allowed_in": "infrared", "gruneisen_parameter": -0.01, "slope_cm-1_per_GPa": -1.0, "kinetic_energy_and_motion": "C 69%, O 31%; stretches C–O antisymmetrically"}], "bulk_modulus_GPa": 19, "percent_change_of_axes_for_1_percent_of_volume": {"a": 0.17, "b": 0.58, "c": 0.37}}, "structure": {"cell": {"a": 10.261, "b": 5.421, "c": 8.166, "beta": 124.76}, "sites": [["Sn", "4e", 0, 0.1245, 0.25], ["C", "8f", 0.1975, 0.2979, 0.0327], ["O", "8f", 0.066, 0.1904, 0.9596], ["O", "8f", 0.2482, 0.4735, 0.152]], "relaxed_in": "r²SCAN+rVV10", "starting_structure": "a calculated one from the Materials Project"}, "ground_state": {"method": "r²SCAN+rVV10", "program": "dft", "energy_above_hull_meV_per_atom": 170, "magnetic_order": "none"}, "notes_on_the_results": {"notes": ["A separate calculation of its harmonic spectrum, by frozen waves, found no imaginary mode at its own wavevectors."]}, "run_times": {"this_property": ["r²SCAN+rVV10 relaxation in a fixed cell, 9 runs (14 atoms, 240 k-points): from 6 s (3 steps) to 18 s (5 steps) on 16 vCPUs (AMD EPYC), summing to 1.9 min.", "r²SCAN+rVV10 finite-difference Γ-point phonons with their ground state, 3 runs (14 atoms, 72 k-points): 47 to 58 s each on 16 vCPUs (AMD EPYC), summing to 2.6 min.", "Together these used 72 vCPU-minutes."]}}